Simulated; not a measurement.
{"formula": "Mn2RuSi", "space_group": "F-43m", "property": "vacancy", "of": {"defect": "Si vacancy", "charge": 0}, "method": {"name": "r²SCAN supercell, relaxed in a fixed cell", "program": "dft", "known_error": "In 25 pure metals the vacancy's energy was 0.3 eV from the measured one on average and up to 1.1 eV off; no alloy or metallic compound was checked, and of magnetic compounds only two oxides, whose O vacancies were 0.3 and 0.9 eV too high."}, "notes": ["It is in an antiferromagnetic supercell of 56 atoms that repeats every 9.3 Å.", "In the compound the chemical potential of Si is at most its element's, and wherever it is lower, the vacancy costs less by as much.", "The remaining notes are on the crystal's structure and ground state.", "r²SCAN can give a metal moments that are too large, or that the real one lacks, and can choose the wrong order.", "r²SCAN's large moments on Mn made several metals' volumes over 5% too large in our tests."], "caution": "The crystal's structure or ground state is in some doubt; see the notes after the results.", "structure": {"cell": {"a": 5.879}, "sites": [["Mn", "4a", 0, 0, 0], ["Mn", "4c", 0.25, 0.25, 0.25], ["Ru", "4b", 0.5, 0.5, 0.5], ["Si", "4d", 0.75, 0.75, 0.75]], "relaxed_in": "r²SCAN", "starting_structure": "a calculated one from the Materials Project"}, "values": {"formation_energy_with_its_atom_put_in_its_element_eV": 2.48, "the_same_with_no_atom_moved_eV": 2.81, "element_as": "Si (space group Fd-3m)", "change_of_net_moment_muB": 0.7}, "ground_state": {"method": "r²SCAN", "program": "dft", "energy_above_hull_meV_per_atom": 58, "magnetic_order": "antiferromagnetic"}, "notes_on_the_results": {"notes": ["Relaxing moves the nearest atoms: 10 Mn by between 0.20 Å inwards and 0.01 Å outwards; 4 Ru by 0.06 Å outwards.", "A learned potential (PET-OMat) gave DFT its first guess, and found no other low minimum by pushing the atoms around this vacancy.", "The remaining notes are on the crystal's structure and ground state.", "In its magnetic order, a distortion strains the crystal by up to 0.6% and shifts atoms by up to 0.05 Å, which is averaged out in the structure that is given."]}, "run_times": {"this_property": ["The learned potential PET-OMat, relaxations of a supercell with a vacancy (55 atoms, 1 defect position): 28 s on 16 vCPUs (AMD EPYC).", "r²SCAN relaxation in a fixed cell, 2 runs (3×3×3 k-mesh, spin-polarised): 33 s (56 atoms, 5 steps) and 2.3 min (55 atoms, 6 steps) on 16 vCPUs.", "r²SCAN single point, 3 runs (spin-polarised): from 20 s (55 atoms, 3×3×3 k-mesh) to 2.0 min (55 atoms, 243 k-points) on 16 vCPUs, summing to 2.9 min.", "r²SCAN single point (8 atoms, 189 k-points, spin-polarised): 14 s on 4 vCPUs (Intel Xeon).", "Together these used 1.7 vCPU-hours.", "Its runs, timed or not, include those on the perfect crystal, but not any shared ones behind its element's energy."]}}